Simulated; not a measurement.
{"formula": "Hf2ZrPt4Sb4", "space_group": "I-42m", "property": "point defect", "of": {"defect": "Ge on Sb's site", "site": ["Sb", "4e", 0, 0, 0.2662]}, "method": {"name": "r²SCAN supercell at one k-point, searched from several starting structures in PBEsol, corrected for its size, and set against HSE06's band edges", "program": "VASP 6.6.1, with our DFT code for the band edges and the permittivity, and pydefect 0.10.1 for the correction", "known_error": "Twenty-four acceptors' levels were 0.26 eV from measured ones on average, and mostly too deep; formation energies were 0.5 eV off for Schottky and Frenkel pairs, nearly all in halides, and a like calculation of neutral oxygen vacancies was 0.8 eV off."}, "notes": ["Charges from +1 to −1 were calculated, in a supercell of 55 atoms whose images lie 11.8 Å apart. There, at one mean-value k-point, away from Γ, VASP relaxed nine defect structures with PBEsol, and then, with r²SCAN, the best at each charge that the defect held. A relaxation stops, often at its first step in the second functional, once it is predicted to gain under 4 meV more in the first or 8 meV in the second, and that gain is counted. One that runs out of steps may have up to 50 meV left. The size correction (after Kumagai and Oba) uses a static permittivity of 17.8 to 18.4 by axis. Of two sites it is on the one that is lowest at a charge of −1, by 0.37 eV in PBEsol. Its other charges were started only there, and on another site its levels may differ.", "This method can miss carriers that trap themselves on low-spin Co in its oxides, so it may miss one on Pt here, and a shallow level may in truth be deep.", "Only the nearest neighbours are listed, so longer bonds may be left out.", "The remaining notes are on the crystal's structure and ground state.", "The gap in r²SCAN is typically 20 to 30% too narrow, by our tests.", "With spin–orbit coupling a gap in r²SCAN is usually too narrow, so it needn't be nearer the real one than the gap without."], "structure": {"cell": {"a": 6.371, "c": 12.482}, "sites": [["Hf", "4d", 0, 0.5, 0.25], ["Zr", "2a", 0, 0, 0], ["Pt", "8i", 0.2358, 0.2358, 0.1321], ["Sb", "4c", 0, 0.5, 0], ["Sb", "4e", 0, 0, 0.2662]], "relaxed_in": "r²SCAN", "starting_structure": "a calculated one from the Open Quantum Materials Database"}, "values": {"host_band_gap_eV": 1.47, "stable_charges": [0, -1], "transition_levels": [{"charges": "0/-1", "above_valence_band_eV": 0.02, "below_conduction_band_eV": 1.45, "kind": "shallow acceptor"}], "formation_energy_with_fermi_level_at_valence_band_top_eV": {"0": 1.13, "-1": 1.15}, "formation_energy_with_fermi_level_in_mid_gap_eV": 0.42, "growth_for_these_energies": {"favours_the_defect": "most", "chemical_potentials_from_elements_at_0_K_eV": {"Ge": -0.44, "Sb": -0.34}, "in_equilibrium_with": ["solid Hf₃Pt₄Sb₄ from OQMD", "solid HfPt₃ from the Materials Project", "solid PtSb₂ from the Materials Project", "solid HfPtGe (structure by analogy)"]}}, "ground_state": {"method": "r²SCAN", "program": "our DFT code", "energy_above_hull_meV_per_atom": 0, "magnetic_order": "none"}, "notes_on_the_results": {"notes": ["Aligned by the mean electrostatic potential, HSE06's valence-band top lies 0.17 eV below r²SCAN's, and its conduction-band bottom 0.03 eV above r²SCAN's, whose gap is 1.27 eV with the supercell's settings. These values leave out spin–orbit coupling, which narrows the ground state's gap by 0.15 eV. Unless it is said below, a deep level stays put while those edges move, so its depth changes by that edge's shift.", "The level (0/−1) is shallow: no deeper state of its hole was found by a search that began in PBEsol, and a hydrogen-like model with a calculated band mass of 0.49 free-electron masses binds it by roughly 0.02 eV.", "At a charge of −1, it has 4 Pt at 2.65 Å and 4 Hf at 3.13 Å, where Sb had 4 Pt at 2.70 Å and 4 Hf at 3.19 Å.", "With the Fermi level less than 0.31 eV below the conduction-band bottom its energy is below zero, so it would form until it had pushed the Fermi level back."]}, "run_times": {"this_property": ["Our DFT code, r²SCAN single point (11 atoms, 36 k-points): 18 s on 4 vCPUs (Intel Xeon).", "Our DFT code, HSE06 single point with band energies (11 atoms, 75 k-points, bands at 5 k-points): 4.5 min on 16 vCPUs (Intel Xeon).", "Our DFT code, r²SCAN single point with band energies (11 atoms, 75 k-points, bands at 4 k-points): 11 s on 4 vCPUs (Intel Xeon).", "Our DFT code, r²SCAN DFPT Γ-point phonons, permittivity and Born charges with their ground state (11 atoms, 75 k-points, further k-points of its own for the field's response): 86 s on 16 vCPUs (AMD EPYC).", "pydefect, finite-size charge corrections, 8 runs: 2 s each on 4 vCPUs (AMD EPYC), summing to 16 s.", "Its runs, timed or not, include those on the perfect crystal, and any on an element, but not those behind its hull of competing phases."]}}